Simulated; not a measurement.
{"formula": "SrAlSiN3", "space_group": "P2_1", "property": "infrared spectrum", "method": {"name": "r²SCAN, from the harmonic vibrations at Γ and the Born charges", "program": "dft", "known_error": "In our tests of r²SCAN on 200 measured infrared and Raman lines of 41 crystals, half of the frequencies were within 1.6% and nine in ten within 7%, soft ones worst, but no intensity was compared with a measurement."}, "notes": ["By symmetry, the optical modes are 17A + 16B, seen in both Raman and infrared spectra.", "Only a few kinds of bond are examined in naming a mode's motion, so it may also stretch others.", "The lines are at their harmonic, transverse frequencies. Stability away from Γ wasn't calculated. Intensities are areas, averaged over directions and for a mole of the formula as it's written. A relative one has the largest as 100. Brackets give the direction of the field that is absorbed. Only the main shares of the kinetic energy are given.", "The remaining notes are on the crystal's structure and ground state.", "The gap in r²SCAN is typically 20 to 30% too narrow, by our tests."], "caution": "Some of these results are doubtful; see the notes after them.", "structure": {"cell": {"a": 5.692, "b": 5.16, "c": 5.725, "beta": 119.35}, "sites": [["Sr", "2a", 0.1835, 0, 0.1891], ["Al", "2a", 0.4737, 0.982, 0.8266], ["Si", "2a", 0.1708, 0.4875, 0.5277], ["N", "2a", 0.1386, 0.1572, 0.6033], ["N", "2a", 0.2831, 0.5005, 0.2996], ["N", "2a", 0.3825, 0.6331, 0.8354]], "relaxed_in": "r²SCAN", "starting_structure": "a calculated one from the Materials Project"}, "values": {"infrared_active_lines": 33, "strongest_line_cm-1": 719, "its_intensity_km_per_mol": 845, "total_intensity_km_per_mol": 6849, "highest_polar_longitudinal_frequency_cm-1": 1047, "lines": [{"frequency_cm-1": 122, "symmetry": "A (∥ b)", "relative_intensity": 0, "raman_active": true, "kinetic_energy": "Sr 94%"}, {"frequency_cm-1": 132, "symmetry": "A (∥ b)", "relative_intensity": 0, "raman_active": true, "kinetic_energy": "Sr 94%"}, {"frequency_cm-1": 154, "symmetry": "B (⊥ b)", "relative_intensity": 15, "raman_active": true, "kinetic_energy": "Sr 61%, N 20%"}, {"frequency_cm-1": 167, "symmetry": "B (⊥ b)", "relative_intensity": 4, "raman_active": true, "kinetic_energy": "Sr 89%"}, {"frequency_cm-1": 177, "symmetry": "A (∥ b)", "relative_intensity": 11, "raman_active": true, "kinetic_energy": "Sr 52%, N 21%"}, {"frequency_cm-1": 205, "symmetry": "B (⊥ b)", "relative_intensity": 28, "raman_active": true, "kinetic_energy": "Sr 52%, N 28%"}, {"frequency_cm-1": 226, "symmetry": "A (∥ b)", "relative_intensity": 0, "raman_active": true, "kinetic_energy": "N 71%"}, {"frequency_cm-1": 270, "symmetry": "B (⊥ b)", "relative_intensity": 1, "raman_active": true, "kinetic_energy": "N 95%"}, {"frequency_cm-1": 281, "symmetry": "A (∥ b)", "relative_intensity": 2, "raman_active": true, "kinetic_energy": "N 73%"}, {"frequency_cm-1": 322, "symmetry": "A (∥ b)", "relative_intensity": 3, "raman_active": true, "kinetic_energy": "N 47%, Al 29%, Si 19%"}, {"frequency_cm-1": 373, "symmetry": "B (⊥ b)", "relative_intensity": 13, "raman_active": true, "kinetic_energy": "N 67%, Al 30%"}, {"frequency_cm-1": 386, "symmetry": "A (∥ b)", "relative_intensity": 17, "raman_active": true, "kinetic_energy": "N 54%, Al 30%, Si 16%"}, {"frequency_cm-1": 390, "symmetry": "B (⊥ b)", "relative_intensity": 1, "raman_active": true, "kinetic_energy": "N 40%, Si 30%, Al 30%"}, {"frequency_cm-1": 408, "symmetry": "A (∥ b)", "relative_intensity": 5, "raman_active": true, "kinetic_energy": "N 47%, Al 38%"}, {"frequency_cm-1": 422, "symmetry": "A (∥ b)", "relative_intensity": 10, "raman_active": true, "kinetic_energy": "N 50%, Al 32%, Si 17%"}, {"frequency_cm-1": 429, "symmetry": "B (⊥ b)", "relative_intensity": 28, "raman_active": true, "kinetic_energy": "N 65%, Al 24%"}, {"frequency_cm-1": 473, "symmetry": "A (∥ b)", "relative_intensity": 22, "raman_active": true, "kinetic_energy": "N 70%"}, {"frequency_cm-1": 478, "symmetry": "B (⊥ b)", "relative_intensity": 59, "raman_active": true, "kinetic_energy": "N 63%, Al 31%"}, {"frequency_cm-1": 524, "symmetry": "B (⊥ b)", "relative_intensity": 14, "raman_active": true, "kinetic_energy": "Al 64%, Si 26%"}, {"frequency_cm-1": 534, "symmetry": "A (∥ b)", "relative_intensity": 5, "raman_active": true, "kinetic_energy": "Si 50%, Al 27%, N 23%"}, {"frequency_cm-1": 579, "symmetry": "B (⊥ b)", "relative_intensity": 3, "raman_active": true, "kinetic_energy": "Si 42%, N 38%, Al 21%"}, {"frequency_cm-1": 605, "symmetry": "A (∥ b)", "relative_intensity": 3, "raman_active": true, "kinetic_energy": "Si 47%, Al 42%"}, {"frequency_cm-1": 615, "symmetry": "B (⊥ b)", "relative_intensity": 3, "raman_active": true, "kinetic_energy": "Si 53%, Al 28%, N 18%"}, {"frequency_cm-1": 668, "symmetry": "A (∥ b)", "relative_intensity": 55, "raman_active": true, "kinetic_energy": "N 78%, Si 16%", "motion": "stretches Si–N"}, {"frequency_cm-1": 707, "symmetry": "B (⊥ b)", "relative_intensity": 58, "raman_active": true, "kinetic_energy": "N 76%"}, {"frequency_cm-1": 719, "symmetry": "A (∥ b)", "relative_intensity": 100, "raman_active": true, "kinetic_energy": "N 74%, Al 20%"}, {"frequency_cm-1": 757, "symmetry": "B (⊥ b)", "relative_intensity": 96, "raman_active": true, "kinetic_energy": "N 72%, Si 25%", "motion": "stretches Si–N"}, {"frequency_cm-1": 822, "symmetry": "B (⊥ b)", "relative_intensity": 65, "raman_active": true, "kinetic_energy": "N 85%", "motion": "stretches Si–N"}, {"frequency_cm-1": 822, "symmetry": "A (∥ b)", "relative_intensity": 19, "raman_active": true, "kinetic_energy": "N 86%", "motion": "stretches Si–N"}, {"frequency_cm-1": 863, "symmetry": "A (∥ b)", "relative_intensity": 9, "raman_active": true, "kinetic_energy": "N 80%, Si 19%", "motion": "stretches Si–N"}, {"frequency_cm-1": 874, "symmetry": "B (⊥ b)", "relative_intensity": 79, "raman_active": true, "kinetic_energy": "N 83%", "motion": "stretches Si–N"}, {"frequency_cm-1": 946, "symmetry": "B (⊥ b)", "relative_intensity": 77, "raman_active": true, "kinetic_energy": "N 89%", "motion": "stretches Si–N"}, {"frequency_cm-1": 947, "symmetry": "A (∥ b)", "relative_intensity": 1, "raman_active": true, "kinetic_energy": "N 86%", "motion": "stretches Si–N"}]}, "ground_state": {"method": "r²SCAN", "program": "dft", "energy_above_hull_meV_per_atom": 6, "magnetic_order": "none"}, "notes_on_the_results": {"notes": ["The second strongest line, at 757 cm⁻¹, is 96% as strong as the strongest, so a small error could make them change places.", "The Born charges, as means over directions and each element's atoms, are 2.50 for Sr, 2.64 for Al, 3.09 for Si and −2.75 for N. A line's dipole needn't follow from the mean Born charges, since their principal values run from −3.63 to −2.12 for N."]}, "run_times": {"this_property": ["r²SCAN DFPT Γ-point phonons, permittivity and Born charges with their ground state (12 atoms, 64 k-points, further k-points of its own for the field's response): 1.8 min on 4 vCPUs (Intel Xeon Platinum 8175M)."]}}